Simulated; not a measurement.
{"title": "Selective deposition: binding and first reactions of Ru(tmm)(CO)₃ [tricarbonyl(trimethylenemethane)ruthenium] on Si(100)-(2×1), with one Cl on each dimer atom", "notation": "A star marks what is bound to the surface. tmm is trimethylenemethane and CO is carbonyl.", "series": [{"series": "Selective deposition: Ru(tmm)(CO)₃ [tricarbonyl(trimethylenemethane)ruthenium] on each surface", "what_changes": "the surface"}, {"series": "Selective deposition: each precursor on Si(100)-(2×1), with one Cl on each dimer atom", "what_changes": "the precursor"}], "method": {"slab": "The slab was cut from the bulk crystal, with 7 atomic layers and an H-capped back. The lowest 2 layers and their H are held. For this record DFT relaxed all but the 32 held atoms of the slab's 80 (Si₅₆H₁₆Cl₈), in a periodic cell of 10.87 by 10.87 Å at 90° (1.18 nm²) that is 32.5 Å high.", "dft": "Plane-wave PAW DFT, with a cutoff of 540 eV (around which the plane waves fade out), a 2×2 mesh of k-points shifted from Γ by 0.5 and 0.5 of a step, Gaussian smearing of 0.01 eV and a dipole correction. Each gas is one molecule in a box, at the same cutoff. Structures were converged on r²SCAN+rVV10's own forces, to 0.03 eV/Å unless a doubt says otherwise, by our optimiser, in which a learned potential only chooses the next point. Each energy is then a single point with a search for lower electronic states, magnetic ones included. The values in HSE06-D3(BJ), optB88-vdW, rev-vdW-DF2 and ωB97M-V are such single points on r²SCAN+rVV10's structures, and not those methods' own minima or saddles. ωB97M-V was run only where r²SCAN+rVV10 gives the slab a gap of over 1.2 eV in all the states concerned.", "search_for_poses": "Poses of the whole molecule were proposed by the learned potential PET-MAD-S 1.6.0 and another learned potential, from 240 starts and by brief heating. DFT relaxed 7 of the lowest. The bound state is the lowest that stayed whole, of those and of the reactions' own starts, and a lower one may exist.", "search_for_reactions": "The sorts of reaction were chosen by rule, from the molecule's groups and the face's sites. Each was searched with the potential PET-MAD (PET-MAD-S 1.6, learned from r²SCAN without spin), with D3(BJ) added, from many docked starts at a few sites of each kind and from the lowest poses, by climbing from half-made bonds and by driving them. A second search with a learned potential proposed further paths. DFT followed the likeliest paths of the likeliest sorts, going by their tops and by how firmly their products are held. A product is its own path's, and a lower one may lie at another site. A saddle has a negative curvature in DFT, and was followed down on both sides. No barrier was searched for between the gas, the bound state and a path's own start. A lower path, or another reaction altogether, may exist.", "warnings": "The optimiser's points go through the program's interface for dynamics, which can warn of a trajectory's energy whenever the search jumps to an unrelated structure. A real change of electronic state at a given structure shows against its single point, and is then listed as a doubt.", "states": "All of these are r²SCAN+rVV10's, unless a key names another method. An atom's number is its place in the cell, and a bonded neighbour is any atom within about 1.3 times the sum of the covalent radii, which at a saddle can be a mere contact. Energies count from the surface before the step, with any arriving gas far away. An imaginary wavenumber is from DFT's curvature along a direction that the optimiser's model gave, so its size is a lower limit. Bader's charges are left out where their basins were doubtful, and on a slab with covalent bonds between like atoms, where their signs can mislead. Löwdin's are on another scale, and are too positive by the electrons that their orbitals miss, as their mean shows. A slab's gap and edges are those of the whole thin slab at its k-points, surface states and underside included, so they aren't the material's own. Those points omit Γ, so they can overstate even the slab's gap, and serve only to compare states. Where a molecule has no bound empty level, its LUMO is a state of its box. The dipole is the whole cell's, and is positive where its positive end is on top. Lists of vibrations hold the other atoms still, and so can give a smaller imaginary one. Positions are those of the molecule and the atoms that hold it, with the vacuum along +z."}, "known_errors": ["This method's transition states missed our check against measurements: r²SCAN+rVV10 put 18 of 19, mostly of small molecules on silicon and metals, lower against the gas than experiments do, and was off by 0.38 eV on average (76% of their mean size, or 3.7 decades in a rate at 250 °C), and rev-vdW-DF2 by 0.30 eV (59%). A second check judged r²SCAN+rVV10's mean errors by pass marks that we fixed beforehand. Its measurements are mostly of small molecules, and its desorptions mostly of weakly bound ones, near 200 K. The 55 free-energy barriers to desorption from metals were 22% off, mostly too high, which passes, but is no better than guessing one value for all (rev-vdW-DF2 was 30% off, mostly too low, and misses). Without Au and Ag r²SCAN+rVV10's error is 32%, which would miss. The 31 on bare oxides and graphite were 18% off, which passes (rev-vdW-DF2 was 29% off, and misses). The 20 prefactors of desorption were 1.5 decades off, mostly too high, which only just passes, but is no better than guessing one value for all. The 16 free-energy barriers to a first reaction on metals were 26% off, mostly too low, which misses (rev-vdW-DF2 was 26% off, mostly too low, and misses). The 14 free-energy barriers to a layer's decomposition on metals were 51% off, mostly too high, which misses, and is no better than guessing one value for all (rev-vdW-DF2 was 50% off, and misses). The worst was four times too high, in a perfect layer that left its fragments no free site, and 3 more layers gave no value. The 10 chances that a precursor reacts at a collision were 4.2 decades off, too high in 8, which misses, and is no better than guessing one value for all (rev-vdW-DF2 was 4.0 decades off, too high in 8, and misses). About half of those references are our estimates from the dose that saturates a face, whereas the calculation is for its best site. The 12 chances that H₂ or CH₄ reacts at a collision with a metal were 1.6 decades off, too high in 12, which passes (rev-vdW-DF2 was 1.0 decades off, too high in 10, and passes). The 43 full layers' densities were 27% off, which misses. On metals the outcome was right for 42 of 43 molecules that react on heating, and 18 of 27 that leave whole, which misses. Another 5 of its slowest cases hadn't ended. No rate was checked for a precursor of Mo, Ru or Hf, on a native oxide, or for any precursor on a layer.", "In r²SCAN+rVV10, 39 bound states moved by 0.02 eV on average (1% of the binding), and by 0.2 eV at most. The tops of 34 fastest reactions moved by 0.11 eV (11% of the barrier): four were lower by 0.1 to 0.5 eV, and three were higher, the worst by 0.8 and 1.2 eV. Once a slower reaction's top fell by 0.5 eV, which made it the fastest. Both searches share their potentials and their rules for sites, so they can miss the same path.", "Outside the rates, energies are electronic ones, extrapolated to no smearing, with no zero-point, thermal or entropy terms and no spin–orbit coupling. They hold for this slab and coverage, and the slab's size wasn't varied for this case.", "The face is one ideal slab, without steps, defects or impurities other than any that its description names, and it carries one such molecule in each cell.", "These are calculated steps on ideal slabs, and no forecast of whether or where a film grows, even where the methods agree. A rule that we built on such steps called 22 of 50 published cases of selective deposition rightly (44%), where always saying “no selectivity” gets 25."], "binding": {"value": {"quantity": "adsorption energy, which is negative where it binds. With its sign turned it's the barrier to desorption, if none lies in the way of adsorption", "eV": {"r²SCAN+rVV10": -0.38, "HSE06-D3(BJ)": -0.4, "optB88-vdW": -0.48, "rev-vdW-DF2": -0.32, "ωB97M-V": -0.4}, "agreement": "The slab's 5 methods with dispersion agree on the sign, and span 0.16 eV, or 42% of r²SCAN+rVV10's value."}, "relaxed_poses_above_the_lowest_in_r²SCAN+rVV10_eV": "0.00, 0.00, 0.01, 0.01, 0.03, 0.03, 0.03. These are the relaxations' own energies, before any search for a lower magnetic state.", "held_by": "no bond or hydrogen bond, going by distances", "shortest_distances_Å": {"its C to the face's Cl": 3.37}, "states": {"the surface alone": {"bonded_neighbours_Å": {"Cl73": "Si49 2.06", "Cl74": "Si50 2.06"}, "loewdin_charges_e": {"Cl73": -0.2, "Cl74": -0.2, "mean of all atoms": 0.04}, "gap_eV": {"r²SCAN+rVV10": 1.5, "HSE06-D3(BJ)": 1.95}, "band_edges_from_the_vacuum_eV": {"r²SCAN+rVV10": {"highest_filled": -6.22, "lowest_empty": -4.71}, "HSE06-D3(BJ)": {"highest_filled": -6.55, "lowest_empty": -4.6}}, "dipole_e_Å": -0.66}, "the free molecule": {"bonded_neighbours_Å": {"Ru81": "C94 1.91, C92 1.91, C96 1.91, C83 2.08, C82 2.24, C85 2.24, C84 2.24", "C84": "H88 1.08, H89 1.08, C83 1.43, Ru81 2.24", "O93": "C92 1.14"}, "loewdin_charges_e": {"Ru81": 0.76, "C84": -0.45, "O93": -0.17, "mean of all atoms": 0.05}, "homo_lumo_gap_eV": {"r²SCAN+rVV10": 5.03, "HSE06-D3(BJ)": 5.85}}, "the bound molecule": {"bonded_neighbours_Å": {"Cl73": "Si49 2.06", "Cl74": "Si50 2.06", "Ru81": "C94 1.91, C96 1.91, C92 1.91, C83 2.08, C85 2.24, C82 2.24, C84 2.25", "C84": "H88 1.08, H89 1.08, C83 1.43, Ru81 2.25", "O93": "C92 1.14"}, "loewdin_charges_e": {"Cl73": -0.19, "Cl74": -0.19, "Ru81": 0.76, "C84": -0.45, "O93": -0.17, "mean of all atoms": 0.04}, "gap_eV": {"r²SCAN+rVV10": 1.5, "HSE06-D3(BJ)": 1.95}, "dipole_e_Å": -0.55}}, "vibrations": {"method": "r²SCAN+rVV10, harmonic, with imaginary wavenumbers written as negative", "moving_atoms": "C7H6O3Ru", "zero_point_energy_less_the_reactants_eV": 0.01, "wavenumbers_per_cm": [3223, 3222, 3219, 3130, 3127, 3124, 2108, 2047, 2033, 1506, 1493, 1491, 1369, 1368, 1047, 1046, 990, 968, 929, 903, 901, 825, 824, 795, 766, 568, 555, 554, 486, 485, 473, 471, 471, 440, 436, 432, 391, 352, 348, 109, 103, 93, 87, 81, 78, 41, 30, 27, 23, 11, 9]}, "positions_Å": "Si49 3.21 4.94 14.92; Si50 5.94 7.65 14.94; Cl73 2.70 5.46 16.84; Cl74 5.43 8.14 16.87; Ru81 2.17 5.97 20.80; C82 4.08 5.76 21.95; C83 3.58 4.55 21.37; C84 3.63 4.50 19.94; C85 2.37 4.06 21.94; H86 3.96 5.90 23.02; H87 4.93 6.24 21.49; H88 3.17 3.67 19.43; H89 4.47 4.96 19.43; H90 1.87 3.22 21.47; H91 2.21 4.17 23.01; C92 2.68 7.50 19.77; O93 3.02 8.41 19.16; C94 1.20 6.94 22.13; O95 0.64 7.50 22.96; C96 0.65 5.48 19.76; O97 -0.27 5.14 19.15"}, "reactions": [{"sort": "loss of its CO to the gas", "equation": "Ru(tmm)(CO)₃ → Ru(tmm)(CO)₂* + CO", "reacting_bonds": {"where_the_path's_search_began": "at a Cl atom bonded to one Si", "bonds_to_form": ["Ru81–Cl76"], "bonds_to_break": ["Ru81–C94"]}, "outcome": "Three saddles were found on the path.", "clusters": "A value “on a cluster” is the slab's in HSE06-D3(BJ), plus the named method's less HSE06-D3(BJ)'s on C7H9ClO3RuSi, which is cut from each structure around the reacting atoms, with H on its 3 cut bonds. A gas is its own cluster. Those runs are the DFT code's, all-electron and scalar-relativistic, with the functionals in x2c-TZVPPall with added diffuse functions, and with no counterpoise correction. Whatever the cluster leaves out, such as most of a molecule's binding by dispersion, stays the hybrid's. As a test of the cut, the change from r²SCAN+rVV10 to HSE06-D3(BJ) in the barrier differs by 0.00 eV between cluster and slab, or 0% of that value.", "values": [{"quantity": "barrier, from the bound molecule to the highest saddle", "eV": {"r²SCAN+rVV10": 1.88, "HSE06-D3(BJ)": 1.96, "optB88-vdW": 1.74, "rev-vdW-DF2": 1.85}, "agreement": "The slab's 4 methods with dispersion span 0.22 eV, or 12% of r²SCAN+rVV10's value."}, {"quantity": "energy of the highest saddle, from the reactants apart", "eV": {"r²SCAN+rVV10": 1.51, "HSE06-D3(BJ)": 1.57, "optB88-vdW": 1.26, "rev-vdW-DF2": 1.53, "ωB97M-V on a cluster": 1.74}, "agreement": "The slab's 4 methods with dispersion agree on the sign, and span 0.31 eV, or 21% of r²SCAN+rVV10's value."}, {"quantity": "reaction energy with all the products on the surface, from the reactants apart", "eV": {"r²SCAN+rVV10": 1.2, "HSE06-D3(BJ)": 1.07, "optB88-vdW": 0.92, "rev-vdW-DF2": 1.2, "ωB97M-V on a cluster": 0.88}, "agreement": "The slab's 4 methods with dispersion agree on the sign, and span 0.28 eV, or 23% of r²SCAN+rVV10's value."}, {"quantity": "reaction energy with the by-product in the gas, from the reactants apart", "eV": {"r²SCAN+rVV10": 1.34, "HSE06-D3(BJ)": 1.23, "optB88-vdW": 1.12, "rev-vdW-DF2": 1.33, "ωB97M-V on a cluster": 1.02}, "agreement": "The slab's 4 methods with dispersion agree on the sign, and span 0.22 eV, or 16% of r²SCAN+rVV10's value."}, {"quantity": "desorption energy of the by-product, which includes the surface's relaxation afterwards, with no barrier searched for", "eV": {"r²SCAN+rVV10": 0.14, "HSE06-D3(BJ)": 0.16, "optB88-vdW": 0.2, "rev-vdW-DF2": 0.14, "ωB97M-V on a cluster": 0.15}, "agreement": "The slab's 4 methods with dispersion agree on the sign, and span 0.06 eV, or 43% of r²SCAN+rVV10's value."}], "states": [{"state": "the path's start", "is": "a minimum", "energy_eV": -0.36, "lengths_Å": {"Ru81–Cl76": 4.11, "Ru81–C94": 1.92}, "bonded_neighbours_Å": {"Cl76": "Si52 2.06", "Ru81": "C92 1.91, C96 1.91, C94 1.92, C83 2.08, C82 2.24, C84 2.24, C85 2.24", "C94": "O95 1.14, Ru81 1.92"}, "loewdin_charges_e": {"Cl76": -0.19, "Ru81": 0.76, "C94": 0.21, "mean of all atoms": 0.04}, "gap_eV": {"r²SCAN+rVV10": 1.5, "HSE06-D3(BJ)": 1.95}, "dipole_e_Å": -0.63}, {"state": "saddle 1", "is": "a saddle", "energy_eV": 1.49, "lengths_Å": {"Ru81–Cl76": 3.16, "Ru81–C94": 2.09}, "angles_deg": {"C94–Ru81–Cl76": 74}, "imaginary_wavenumber_per_cm": 150, "bonded_neighbours_Å": {"Cl76": "Si52 2.08", "Ru81": "C96 1.85, C92 1.90, C94 2.09, C84 2.13, C85 2.22, C83 2.30", "C94": "O95 1.13, Ru81 2.09"}, "loewdin_charges_e": {"Cl76": -0.19, "Ru81": 0.63, "C94": 0.19, "mean of all atoms": 0.04}, "gap_eV": {"r²SCAN+rVV10": 0.63, "HSE06-D3(BJ)": 1.01}, "dipole_e_Å": -0.48, "other_bonds_since_the_reactants": "Ru81–C82 parted"}, {"state": "intermediate 1", "is": "a minimum", "energy_eV": 1.2, "lengths_Å": {"Ru81–Cl76": 2.64, "Ru81–C94": 1.96}, "other_bonds_since_the_reactants": "Ru81–C82 and Ru81–C83 parted"}, {"state": "saddle 2", "is": "a saddle", "energy_eV": 1.5, "lengths_Å": {"Ru81–Cl76": 3.17, "Ru81–C94": 2.08}, "angles_deg": {"C94–Ru81–Cl76": 75}, "imaginary_wavenumber_per_cm": 139, "bonded_neighbours_Å": {"Cl76": "Si52 2.07", "Ru81": "C96 1.85, C92 1.90, C94 2.08, C84 2.13, C85 2.21, C83 2.31", "C94": "O95 1.14, Ru81 2.08"}, "loewdin_charges_e": {"Cl76": -0.19, "Ru81": 0.63, "C94": 0.19, "mean of all atoms": 0.04}, "gap_eV": {"r²SCAN+rVV10": 0.64, "HSE06-D3(BJ)": 1.01}, "dipole_e_Å": -0.52, "other_bonds_since_the_reactants": "Ru81–C82 parted"}, {"state": "intermediate 2", "is": "a minimum", "energy_eV": -0.36, "lengths_Å": {"Ru81–Cl76": 4.1, "Ru81–C94": 1.92}}, {"state": "saddle 3", "is": "a saddle", "energy_eV": 1.51, "lengths_Å": {"Ru81–Cl76": 2.99, "Ru81–C94": 3.18}, "angles_deg": {"C94–Ru81–Cl76": 70}, "imaginary_wavenumber_per_cm": 52, "bonded_neighbours_Å": {"Cl76": "Si52 2.08", "Ru81": "C96 1.88, C92 1.89, C83 2.07, C84 2.13, C85 2.25, C82 2.28", "C94": "O95 1.13"}, "loewdin_charges_e": {"Cl76": -0.19, "Ru81": 0.67, "C94": 0.21, "mean of all atoms": 0.04}, "gap_eV": {"r²SCAN+rVV10": 1.21, "HSE06-D3(BJ)": 1.77}, "dipole_e_Å": -0.73}, {"state": "the path's end", "is": "a minimum", "energy_eV": 1.2, "lengths_Å": {"Ru81–Cl76": 2.55, "Ru81–C94": 5.65}, "bonded_neighbours_Å": {"Cl76": "Si52 2.10, Ru81 2.55", "Ru81": "C96 1.89, C92 1.89, C83 2.07, C84 2.14, C85 2.26, C82 2.26, Cl76 2.55", "C94": "O95 1.13"}, "loewdin_charges_e": {"Cl76": -0.14, "Ru81": 0.66, "C94": 0.26, "mean of all atoms": 0.04}, "gap_eV": {"r²SCAN+rVV10": 1.1, "HSE06-D3(BJ)": 1.7}, "dipole_e_Å": -0.78}, {"state": "the surface after the step", "is": "a minimum", "lengths_Å": {"Ru81–Cl76": 2.55}, "bonded_neighbours_Å": {"Cl76": "Si52 2.10, Ru81 2.55", "Ru81": "C96 1.89, C92 1.89, C83 2.07, C84 2.14, C85 2.26, C82 2.26, Cl76 2.55"}, "loewdin_charges_e": {"Cl76": -0.14, "Ru81": 0.66, "mean of all atoms": 0.04}, "gap_eV": {"r²SCAN+rVV10": 1.12, "HSE06-D3(BJ)": 1.72}, "band_edges_from_the_vacuum_eV": {"r²SCAN+rVV10": {"highest_filled": -6.04, "lowest_empty": -4.91}, "HSE06-D3(BJ)": {"highest_filled": -6.56, "lowest_empty": -4.85}}, "dipole_e_Å": -0.78}, {"state": "the leaving gas", "is": "a molecule of CO", "bonded_neighbours_Å": {"C94": "O95 1.13"}, "loewdin_charges_e": {"C94": 0.27, "mean of all atoms": 0.09}, "homo_lumo_gap_eV": {"r²SCAN+rVV10": 7.82, "HSE06-D3(BJ)": 9.19}}], "vibrations_at_its_top": {"method": "r²SCAN+rVV10, harmonic, with imaginary wavenumbers written as negative", "moving_atoms": "C7H6O3Ru", "zero_point_energy_less_the_reactants_eV": -0.06, "wavenumbers_per_cm": [3219, 3218, 3211, 3123, 3118, 3117, 2151, 2053, 2001, 1504, 1500, 1484, 1384, 1352, 1050, 1044, 1013, 968, 959, 898, 859, 838, 801, 769, 744, 580, 558, 507, 503, 489, 471, 465, 436, 412, 345, 300, 206, 141, 113, 105, 101, 87, 80, 65, 60, 49, 38, 31, 24, 17, -57]}, "positions_Å": {"saddle 3": "Si52 4.93 3.22 14.94; Cl76 5.54 2.65 16.84; Ru81 5.65 2.21 19.80; C82 3.97 0.89 20.59; C83 5.28 0.38 20.68; C84 6.14 1.14 21.57; C85 5.94 0.00 19.48; H86 3.31 0.52 19.82; H87 3.49 1.28 21.48; H88 7.18 0.87 21.64; H89 5.70 1.56 22.47; H90 6.97 -0.34 19.53; H91 5.35 -0.38 18.65; C92 5.17 3.84 20.61; O93 4.92 4.79 21.21; C94 2.72 3.07 18.94; O95 1.96 3.44 19.69; C96 7.41 2.74 19.40; O97 8.52 3.00 19.27", "the surface after the step": "Si52 4.94 3.21 14.90; Cl76 5.53 2.41 16.75; Ru81 5.63 3.12 19.20; C82 3.46 2.66 19.61; C83 4.42 1.95 20.39; C84 5.19 2.80 21.27; C85 5.22 0.97 19.73; H86 2.97 2.15 18.79; H87 2.92 3.47 20.07; H88 6.01 2.36 21.83; H89 4.69 3.64 21.75; H90 6.02 0.49 20.28; H91 4.79 0.40 18.91; C92 5.50 5.01 19.24; O93 5.38 6.14 19.41; C96 7.52 3.07 19.31; O97 8.65 3.03 19.47"}}], "rates": {"about": "Rates are by transition-state theory, from each named method's energies on r²SCAN+rVV10's structures, with a value for each temperature. The spread is the range of the methods' logarithms. rev-vdW-DF2 and optB88-vdW are close kin, so their agreement shows little. Gases are ideal, with their translation, rigid rotation, symmetry number and spin. Calculated vibrations are r²SCAN+rVV10's harmonic ones, of the whole molecule and of the surface's light atoms that it engages. A small imaginary one counts as real, and any under 50 cm⁻¹ is raised to that. Every site is taken to cover 0.2 nm², to match the calculated one, to ignore its neighbours and to trap each molecule that strikes it while it's empty. Desorption follows from that by detailed balance. “At once” marks a constant over kT/h, about 10¹³ s⁻¹, where this theory fails and no spread is given. A reaction's rate is how fast an unreacted site is converted for good, if that were its only reaction. A product can fall back until its by-product leaves, or until a further step uses it up, which is assumed to take a second. Only the time that a site spends unreacted is counted, so a rate can exceed that step's. The rate includes the wait for a molecule, so it can't exceed the collisions, and methods that all reach that limit may still differ on the barrier. Tunnelling, other conformers and a weakly bound molecule's free gliding are left out, so the spread isn't the whole error. These are single steps on an ideal face, and not rates of growth.", "celsius": [150, 250, 350, 450], "gas_pressure_Pa": 10, "log10_collisions_with_a_site_per_second": [4.2, 4.2, 4.1, 4.1], "the_whole_molecule": {"vibrations": "calculated", "entropy_of_adsorption_J_per_mol_K_at_250_C_and_1_bar": -169, "desorption": {"log10_rate_constant_per_second": {"r²SCAN+rVV10": ["at once", "at once", "at once", "at once"], "rev-vdW-DF2": ["at once", "at once", "at once", "at once"], "optB88-vdW": [12.4, "at once", "at once", "at once"], "HSE06-D3(BJ)": ["at once", "at once", "at once", "at once"], "ωB97M-V": ["at once", "at once", "at once", "at once"]}}, "log10_share_of_sites_taken_if_it_did_not_react": {"r²SCAN+rVV10": [-9.4, -10.0, -10.5, -10.8], "rev-vdW-DF2": [-10.0, -10.6, -10.9, -11.2], "optB88-vdW": [-8.1, -9.1, -9.6, -10.0], "HSE06-D3(BJ)": [-9.1, -9.8, -10.3, -10.6], "ωB97M-V": [-9.1, -9.8, -10.3, -10.6], "spread": [1.9, 1.5, 1.3, 1.2]}}, "reactions": [{"equation": "Ru(tmm)(CO)₃ → Ru(tmm)(CO)₂* + CO", "vibrations": "calculated", "over_its_transition_state_from_the_bound_molecule": {"log10_prefactor_per_second_at_250_C": 13.9, "arrhenius_activation_energy_eV_at_250_C": {"r²SCAN+rVV10": 1.87, "rev-vdW-DF2": 1.83, "optB88-vdW": 1.72, "HSE06-D3(BJ)": 1.94}, "log10_rate_constant_per_second": {"r²SCAN+rVV10": [-8.3, -4.0, -1.2, 0.9], "rev-vdW-DF2": [-7.9, -3.7, -0.9, 1.2], "optB88-vdW": [-6.6, -2.6, 0.0, 1.9], "HSE06-D3(BJ)": [-9.2, -4.8, -1.8, 0.4], "spread": [2.6, 2.2, 1.8, 1.5]}}, "log10_reverse_rate_constant_per_second": {"r²SCAN+rVV10": [7.7, 8.4, 8.9, 9.2], "rev-vdW-DF2": [7.4, 8.2, 8.7, 9.1], "optB88-vdW": [7.4, 8.2, 8.7, 9.1], "HSE06-D3(BJ)": [5.6, 6.7, 7.4, 8.0], "spread": [2.1, 1.7, 1.5, 1.2]}, "desorption_of_its_by_product": {"log10_prefactor_per_second_at_250_C": 13.3, "arrhenius_activation_energy_eV_at_250_C": {"r²SCAN+rVV10": 0.05, "rev-vdW-DF2": 0.05, "optB88-vdW": 0.11, "HSE06-D3(BJ)": 0.07}, "log10_rate_constant_per_second": {"r²SCAN+rVV10": [12.7, 12.8, 12.9, 12.9], "rev-vdW-DF2": [12.8, 12.9, 12.9, 13.0], "optB88-vdW": [12.0, 12.3, 12.4, 12.5], "HSE06-D3(BJ)": [12.5, 12.7, 12.8, 12.8], "spread": [0.8, 0.6, 0.5, 0.5]}}, "log10_chance_that_a_colliding_molecule_reacts_before_it_leaves": {"r²SCAN+rVV10": [-21.9, -18.3, -15.8, -13.9], "rev-vdW-DF2": [-22.2, -18.5, -16.0, -14.1], "optB88-vdW": [-18.9, -15.9, -13.8, -12.2], "HSE06-D3(BJ)": [-22.6, -18.8, -16.2, -14.3], "spread": [3.7, 2.9, 2.4, 2.1]}, "log10_rate_per_site_per_second": {"r²SCAN+rVV10": [-17.7, -14.1, -11.6, -9.8], "rev-vdW-DF2": [-18.0, -14.3, -11.8, -10.0], "optB88-vdW": [-14.7, -11.7, -9.6, -8.1], "HSE06-D3(BJ)": [-18.3, -14.6, -12.1, -10.2], "spread": [3.6, 2.9, 2.5, 2.1]}}]}, "run_times": ["placing of the adsorbate's starts, by geometry alone: 3 s on 4 vCPUs (Intel Xeon).", "relaxations with a learned potential, and not DFT, 2 runs (97 atoms): 2 to 43 s each on one shared H100.", "anneals by molecular dynamics, and relaxations with a learned potential, and not DFT, 2 runs (95 to 97 atoms): 35 to 36 s each on one shared H100.", "search for poses with the learned potential PET-MAD-S 1.6.0 and D3 (97 atoms): 997 s on 16 vCPUs (AMD EPYC).", "r²SCAN+rVV10 relaxation, with the learned potential PET-MAD choosing the steps, 11 runs (80 to 97 atoms): 42 to 313 s each on 16 vCPUs (AMD EPYC, Intel Xeon).", "r²SCAN+rVV10 single point, with a search for lower electronic states, 12 runs (80 to 97 atoms): 72 to 647 s each on 16 vCPUs (AMD EPYC, Intel Xeon).", "r²SCAN+rVV10 relaxation of a molecule in the DFT code, with the learned potential PET-MAD choosing the steps, 2 runs (2 to 17 atoms): 14 to 42 s each on 8 vCPUs (AMD EPYC).", "r²SCAN+rVV10 single point of a molecule in the DFT code, with a search for lower electronic states, 2 runs (2 to 17 atoms): 23 to 45 s each on 8 vCPUs (AMD EPYC, Intel Xeon).", "search for the step's paths with the learned potential PET-MAD and D3(BJ) (97 atoms): 2,358 s on 16 vCPUs (Intel Xeon).", "first guesses at the step's saddles with the learned potential PET-MAD and D3(BJ) (97 atoms): 354 s on 16 vCPUs (AMD EPYC).", "searches for saddles and their ends with a learned potential, and not DFT, 3 runs (97 atoms): 30 to 63 s each on one shared H100.", "turning groups about their bonds, with no energies: 2 s on 4 vCPUs (AMD EPYC).", "checks of the proposed structures with the learned potential PET-MAD and D3(BJ) (97 atoms): 157 s on 8 vCPUs (AMD EPYC).", "r²SCAN+rVV10 search for saddles and their ends in the DFT code, with the learned potential PET-MAD choosing the steps (97 atoms): 18,553 s on 32 vCPUs (Intel Xeon).", "r²SCAN+rVV10 search for saddles and their ends in the DFT code, with the learned potential PET-MAD choosing the steps, 2 runs (97 atoms): 2,777 to 6,284 s each on 16 vCPUs (Intel Xeon).", "rev-vdW-DF2 single point of a molecule in the DFT code, with a search for lower electronic states, 2 runs (2 to 17 atoms): 15 to 36 s each on 8 vCPUs (AMD EPYC).", "optB88-vdW single point of a molecule in the DFT code, with a search for lower electronic states, 2 runs (2 to 17 atoms): 15 to 38 s each on 8 vCPUs (AMD EPYC).", "HSE06-D3(BJ) single point of a molecule in the DFT code, with a search for lower electronic states (17 atoms): 16 s on one H200.", "HSE06-D3(BJ) single point of a molecule in the DFT code, with a search for lower electronic states (2 atoms): 15 s on 8 vCPUs (AMD EPYC).", "rev-vdW-DF2 single point, with a search for lower electronic states, 2 runs (80 to 97 atoms): 70 to 73 s each on 16 vCPUs (AMD EPYC, Intel Xeon).", "optB88-vdW single point, with a search for lower electronic states, 2 runs (80 to 97 atoms): 230 to 422 s each on 16 vCPUs (Intel Xeon).", "HSE06-D3(BJ) single point, with a search for lower electronic states, 2 runs (80 to 97 atoms): 276 to 363 s each on 16 vCPUs (AMD EPYC).", "rev-vdW-DF2 single points on 6 structures in the DFT code, with a search for lower electronic states (97 atoms): 699 s on 16 vCPUs (AMD EPYC).", "optB88-vdW single points on 6 structures in the DFT code, with a search for lower electronic states (97 atoms): 985 s on 16 vCPUs (Intel Xeon).", "HSE06-D3(BJ) single points on 6 structures in the DFT code, with a search for lower electronic states (97 atoms): 19,335 s on 16 vCPUs (Intel Xeon).", "r²SCAN+rVV10 force constants by finite differences in the DFT code, 9 runs (80 to 97 atoms): 176 to 2,771 s each on 16 vCPUs (AMD EPYC, Intel Xeon).", "r²SCAN+rVV10 force constants by finite differences in the DFT code, 2 runs (2 to 17 atoms): 73 to 810 s each on 8 vCPUs (AMD EPYC, Intel Xeon).", "ωB97M-V single point, with a search for lower electronic states (80 atoms): 5,721 s on 16 vCPUs (Intel Xeon).", "ωB97M-V single point of a molecule in the DFT code, with a search for lower electronic states (17 atoms): 24 s on one H200.", "a run of the DFT code that needed more memory (97 atoms): 1,384 s on 16 vCPUs (Intel Xeon).", "ωB97M-V single point, with a search for lower electronic states (97 atoms): 1,130 s on 32 vCPUs (Intel Xeon).", "single points of a molecule or a capped cluster in HSE06-D3(BJ), ωB97M-V, r²SCAN+rVV10, in a triple-zeta basis, in the DFT code, 9 runs (2 to 22 atoms): 4 to 83 s each on 8 vCPUs (AMD EPYC, Intel Xeon)."]}